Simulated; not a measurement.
{"formula": "BaMgO2", "space_group": "P4/nmm", "property": "relaxed structure and formation energy", "method": {"name": "r²SCAN", "program": "dft", "known_error": "On oxides and halides in our tests, it missed measured formation enthalpies by 0.07 eV per atom and volumes by 1% on average. Its competing phases and elements may have used one too. Put on one zero, their energies agreed within 0.13 meV per atom in nine of ten, but about one magnetic run in fifty ended in another state."}, "notes": ["A learned potential took the relaxation's first steps, and DFT finished it. No distortion of lower symmetry was looked for, except any that an order of spins or orbitals brings, so the crystal may be unstable against one.", "The hull is built from a list of measured and predicted phases of these elements, in the same method. Most of those were relaxed by a learned potential and then loosely by DFT, which in a few left the potential's cell as it was.", "A label such as O1 counts that element's sites, in the structure's order.", "The formation energy is relative to bcc Ba, hcp Mg and O₂ molecules.", "The gap in r²SCAN is typically 20 to 30% too narrow, by our tests."], "caution": "Some of these results are doubtful; see the notes after them.", "values": {"formation_energy_eV_per_atom": -2.831, "energy_above_hull_meV_per_atom": 35, "cohesive_energy_eV_per_atom": 5.19, "band_gap_eV": 3.19, "gap_is_direct": false, "least_direct_gap_eV": 3.34, "density_g_per_cm3": 5.32, "volume_Å3_per_atom": 15.1, "magnetic_order": "none", "dimensions_of_bonding": 3, "is_polar": false, "nearest_neighbours_Å": {"Mg–O": 2.03, "Ba–O": 2.64}, "neighbours": {"Ba": "5 O (1 at 2.64 and 4 at 2.79 Å) [BaO₅ square pyramid; 4 more O at 3.19 Å]", "Mg": "5 O (1 at 2.03 and 4 at 2.06 Å) [MgO₅ square pyramid]", "O1": "4 Mg at 2.06 Å", "O2": "1 Mg at 2.03 Å and 5 Ba (1 at 2.64 and 4 at 2.79 Å)"}, "shortest_distances_of_other_pairs_Å": {"Mg–Mg": 3.04, "Ba–Mg": 3.13, "Ba–Ba": 3.92}, "lowest_mixture_of_other_formulas": [{"formula": "BaO", "space_group": "Fm-3m", "share_of_atoms": 0.5, "formation_energy_eV_per_atom": -2.759, "structure_is_from": "the Materials Project"}, {"formula": "MgO", "space_group": "Fm-3m", "share_of_atoms": 0.5, "formation_energy_eV_per_atom": -2.973, "structure_is_from": "the Materials Project"}], "energy_above_that_mixture_meV_per_atom": 35}, "structure": {"origin_choice": 2, "cell": {"a": 3.935, "c": 7.799}, "sites": [["Ba", "2c", 0.25, 0.25, 0.3227], ["Mg", "2c", 0.25, 0.25, 0.921], ["O", "2a", 0.75, 0.25, 0], ["O", "2c", 0.25, 0.25, 0.6609]], "relaxed_in": "r²SCAN", "before_relaxation": {"source": "a calculated one from the Alexandria database", "space_group": "P4/nmm", "origin_choice": 2, "cell": {"a": 3.983, "c": 7.913}, "sites": [["Ba", "2c", 0.25, 0.25, 0.3236], ["Mg", "2c", 0.25, 0.25, 0.9206], ["O", "2a", 0.75, 0.25, 0], ["O", "2c", 0.25, 0.25, 0.6608]]}}, "notes_on_the_results": {"notes": ["In a separate calculation of its elastic constants at 0 K, a strain lowered the structure's energy, so it came out mechanically unstable. These values are for it undistorted.", "Another structure of this formula, one from the Materials Project in space group P3_121, lies 20 meV per atom above the crystal.", "No moments survive from a start with parallel spins.", "The band gap is indirect, from A to Γ. The least direct gap lies at Γ."]}, "run_times": {"relaxation_and_ground_state": ["The learned potential PET-MAD, first guess at the structure, which DFT may not use (8 atoms): 20 s on 4 vCPUs (Intel Xeon).", "r²SCAN single point, 2 runs (8 atoms): 6 s (294 k-points) and 8 s (64 k-points, spin-polarised) on 4 vCPUs (AMD EPYC).", "r²SCAN relaxation (8 atoms, 64 k-points, 5 steps): 5 s on 4 vCPUs (AMD EPYC).", "r²SCAN single point with band energies, 4 runs (8 atoms, 64 k-points): from 3 s (bands at 5 k-points) to 8 s (bands at 71 k-points) on 4 vCPUs (AMD EPYC), summing to 23 s.", "Together these used 4.1 vCPU-minutes."]}}